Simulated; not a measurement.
{"formula": "La3UO7", "space_group": "Cmcm", "property": "orbital make-up of the electronic states", "method": {"name": "r²SCAN+U (U = 1 eV on uranium), with Löwdin's projections of the states", "program": "dft", "known_error": "We haven't tested it with a U on an f shell, and without a U another choice of orbitals often changes a share by 10 to 60% of itself, and typically moves a centre by 0.1 eV, or by 0.3 for an early metal's d and 0.7 for a metal's p."}, "notes": ["The DFT code projects the states on free atoms' orbitals, made orthogonal by Löwdin's method, and our own script averages over energy, so counts and shares are approximate.", "A shell's centre is the mean energy of the middle 80% of its filled states, over all its element's atoms, and its marks are the means around their 10% and 90% points. Its count includes its share of the bonds, so a formally empty shell has one too.", "What a shell has below the lowest energy that is counted, as in the 2s bands of N, O and F, is left out, so its count can be short.", "Energies are from the valence-band top, and states are counted down to −12 eV. A shell may have gaps between its marks, so its centre is a mean and needn't be a level. Weight in a distant band can pull a mark far out, and the centre too.", "The U lowers the filled states of the shell that it acts on and raises the empty ones, so these figures depend on its size.", "In reality the 5f states of U are much changed by spin–orbit coupling and by correlation, which are left out, so their figures are only a rough guide.", "The shares of the highest filled and the lowest empty state are means over any states that are degenerate with them. Those within 0.3 eV can differ, since a flatter band nearby can outweigh that state.", "The rest of the states lies in shells that aren't named, such as most elements' outer s, or in no orbital, as between the atoms. Most metals' empty p shells aren't projected on, so their neighbours' counts and shares take in part of that weight.", "The d shells of La and U are wide enough to take in part of the neighbours' states, so their weight in the filled states can be too high.", "The f shell of La is empty in the free atom, so its count is mixed in from other states, and its weight in the filled states depends much on the projection.", "The remaining notes are on the crystal's structure and ground state.", "The ground state's moments on uranium are the spins alone, without the orbital moments that spin–orbit coupling brings. The real moments on uranium, and their order, may be quite different, or they may vanish.", "In our tests on UO₂, CeO₂ and CeF₃, the gap in r²SCAN+U was about 1 to 3 eV too narrow (against the measured gaps in Chen and Kaltsoyannis, J. Phys. Chem. C 126, 11426, 2022; Lukens et al., Chemical Science, 2023; and Itoh et al., Journal of Luminescence, 2009).", "With spin–orbit coupling a gap in r²SCAN+U is usually too narrow, so it needn't be nearer the real one than the gap without.", "r²SCAN+U can choose the wrong magnetic order, or give one to a crystal that really has none."], "caution": "The crystal's structure or ground state is in some doubt; see the notes after the results.", "values": {"filled_shells": {"La 5d": {"electrons_per_atom": 1.1, "centre_eV": -3.12, "lower_mark_eV": -4.3, "upper_mark_eV": -1.9}, "La 4f": {"electrons_per_atom": 0.2, "centre_eV": -2.1, "lower_mark_eV": -3.5, "upper_mark_eV": -1.3}, "U 6d": {"electrons_per_atom": 1.6, "centre_eV": -4.11, "lower_mark_eV": -4.9, "upper_mark_eV": -2.9}, "U 5f": {"electrons_per_atom": 2.6, "centre_eV": -1.65, "lower_mark_eV": -3.6, "upper_mark_eV": 0.0}, "O 2p": {"electrons_per_atom": 4.7, "centre_eV": -2.8, "lower_mark_eV": -4.3, "upper_mark_eV": -1.6}}, "shares_within_0.3_eV_of_the_valence_band_top_percent": {"U 5f": 97, "O 2p": 2, "the rest": 1}, "shares_within_0.3_eV_of_the_conduction_band_bottom_percent": {"U 5f": 83, "O 2p": 7, "La 5d": 4, "La 4f": 2, "U 6d": 1, "the rest": 2}, "shares_of_the_highest_filled_state_percent": {"U 5f": 98, "O 2p": 1}, "shares_of_the_lowest_empty_state_percent": {"U 5f": 85, "La 5d": 6, "O 2p": 5, "La 4f": 1, "the rest": 3}, "other_spins_edge_below_the_valence_band_top_eV": 1.05, "other_spins_edge_above_the_conduction_band_bottom_eV": 0.14, "top_and_bottom_have_opposite_spins": false}, "structure": {"cell": {"a": 7.88, "b": 11.267, "c": 8.058}, "sites": [["La", "4a", 0, 0, 0], ["La", "8g", 0.2345, 0.2639, 0.25], ["U", "4b", 0, 0.5, 0], ["O", "4c", 0, 0.1345, 0.25], ["O", "4c", 0, 0.4206, 0.25], ["O", "4c", 0, 0.8708, 0.25], ["O", "16h", 0.2028, 0.3773, 0.5281]], "relaxed_in": "r²SCAN+U (U = 1 eV on uranium)", "starting_structure": "a calculated one from the Alexandria database"}, "ground_state": {"method": "r²SCAN+U", "program": "dft", "energy_above_hull_meV_per_atom": 0, "magnetic_order": "ferromagnetic", "kind_of_order_is_decided_in_this_method": false}, "notes_on_the_results": {"notes": ["The remaining notes are on the crystal's structure and ground state.", "The magnetic order is undecided, since the lowest states are too close to rank with confidence.", "The electrons with a U may settle in several states, and this is the lowest that a search found in this cell."]}, "run_times": {"this_property": ["r²SCAN+U single point with density of states (22 atoms, 48 k-points, 567-point k-mesh for the density of states, spin-polarised): 68 s on 16 vCPUs (AMD EPYC)."]}}